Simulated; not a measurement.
{"formula": "KScH2As2O8", "space_group": "C2/c", "property": "Bader charges", "method": {"name": "r²SCAN, with Bader's analysis of the density", "program": "our DFT code", "known_error": "In our tests on over 100 crystals, our DFT code's and VASP's mean charges of an element differed by 0.01 e in the median, and by about 0.3 e at most, in perchlorates, where our DFT code's match a calculation with all the electrons."}, "notes": ["Sites are numbered by element in the order of the structure's list, and are given only where an element's atoms differ by 0.05 e or more.", "A Bader charge is not an oxidation state: in a salt it's usually smaller, and in an alloy it also counts how the atoms share the space.", "Our own script averages the atoms' charges, and gives any maximum of the density on a bond between two like atoms of a non-metal or metalloid to those atoms.", "The remaining notes are on the crystal's structure and ground state.", "The gap in r²SCAN is typically 20 to 30% too narrow, by our tests."], "values": {"mean_charges_e": {"K": 0.89, "Sc": 2.2, "H": 0.64, "As": 2.86, "O": -1.26}, "charges_of_unlike_sites_e": {"O1": -1.27, "O2": -1.22, "O3": -1.28, "O4": -1.28}, "mean_basin_volumes_Å3": {"K": 20.4, "Sc": 8.3, "H": 1.6, "As": 7.8, "O": 17.1}}, "structure": {"cell": {"a": 8.42, "b": 10.579, "c": 9.198, "beta": 109.72}, "sites": [["K", "4c", 0.25, 0.25, 0], ["Sc", "4e", 0, 0.1406, 0.25], ["H", "8f", 0.1837, 0.4857, 0.5444], ["As", "8f", 0.2235, 0.0968, 0.6393], ["O", "8f", 0.0523, 0.1363, 0.4899], ["O", "8f", 0.1389, 0.4867, 0.4297], ["O", "8f", 0.1824, 0.0031, 0.7696], ["O", "8f", 0.1832, 0.2742, 0.2656]], "relaxed_in": "r²SCAN", "starting_structure": "a measured one from the Crystallography Open Database"}, "ground_state": {"method": "r²SCAN", "program": "our DFT code", "energy_above_hull_meV_per_atom": 0, "magnetic_order": "none"}, "notes_on_the_results": {"notes": ["The basins leave out 4% of the cell, where the density is under 0.001 electrons per bohr³."]}, "run_times": {"this_property": ["Our DFT code, r²SCAN single point with Bader charges (28 atoms, 96 k-points): 14 s on 16 vCPUs (AMD EPYC)."]}}